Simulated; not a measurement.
{"material": "CoAl(110) on Al-ended Ti₃AlC₂(0001) (312 MAX structure)", "family": "metal films on conducting carbides and nitrides", "design": {"metal": "CoAl(110)", "substrate": "Ti3AlC2(0001):Al"}, "interface": "CoAl(110) on Al-ended Ti₃AlC₂(0001) (312 MAX structure)", "metal_structure": "caesium chloride", "model": "A clean film on a clean face, at 0 K. It is strained to a common cell with at least six of its atoms to a layer, and never to a smaller one or a multiple of that, even where the two lattices match, so it usually meets the face at many different sites. The work of adhesion is the work to part them, or twice the metal's surface energy if that is less. The contact angle follows from it by the Young–Dupré equation.", "method": "r²SCAN+rVV10 with PAW at 450 eV, in the DFT code. The learned potential PET-MAD searched for the face's reconstruction and the film's placing, and DFT relaxed the lowest that it found, with the ceramic's lower half held and the film's outer layers rigid. There is no dipole correction. Each material's crystal and surface energy, and an insulator's band edges, were calculated once beforehand, and aren't among this design's timed runs.", "check_against_measurements": {"summary": "The work of adhesion was compared with published wetting, mostly read at second hand (Samsonov 1980, Xiao 1996, Nicholas 1998, Frage 2002, and others). Nearly all is of liquid drops, whose works were divided by 0.78, the median ratio of the liquids' measured tensions to the calculated surface energies. Only six pairs on these crystals were scored, too few for a verdict. Changes between Ag, Cu, Co and Ni on TiN were 0.89 J/m² off, against 1.68 for predicting none. The one change of substrate was 2.7 J/m² off, against a single doubtful angle for Co on ZrN, so the least change is supported only for a change of metal. On TiN and TiC, Ag, Cu, Co and Sn came out 0.5 to 1.2 J/m² too high. Pairs that reacted in the laboratory or were disputed were left out, though some are allowed here, such as Co on TiC. The angle was not scored, and the height is unchecked. Those six are all on the rock salt structure. Two that were found later, Cu on Mo₂C and Ag on Ti₂SnC, were missed by 0.1 and 0.2 J/m². The second was calculated to wet fully, so its value is just twice silver's surface energy. The other structures are unchecked, as are films of Sb, Bi and compounds.", "properties": {"work of adhesion": {"bar": "missed, with an error in a change of 1.30 J/m² where at most 0.45 was allowed, on 4 independent changes where 8 were needed", "least_change_taken_as_resolved": "1.5 J/m²"}}}, "known_limit": "The work to part is the strained film's, while the metal's surface energy is the unstrained one. The contact angle, the cap on the work of adhesion and any interface energy therefore mix the two, and may be biased where the strain changes the film's area by over 5%, as it does in this cell. The size of that bias wasn't calculated.", "warnings": ["This face's ending names its highest atoms, or an ionic crystal's highest cation, which needn't make up its whole outer plane.", "The film is perfectly ordered, and none of its elements is let gather at a face. Its contact angle is only formal."], "work_of_adhesion_J_per_m2": 3.56, "work_to_part_J_per_m2": 3.56, "work_to_part_before_sides_relax_J_per_m2": 4.26, "work_to_part_by_PET_MAD_J_per_m2": 3.3, "given_back_as_sides_relax_J_per_m2": {"film": 0.35, "ceramic": 0.35}, "contact_angle_degrees": 71, "metal_surface_energy_J_per_m2": 2.67, "ceramic_surface_energy_mean_of_both_faces_J_per_m2": 2.29, "first_layer_above_highest_ceramic_atom_angstrom": 2.11, "first_layer_to_nearest_ceramic_atom": {"Al–Ti": {"least_angstrom": 4.5, "mean_angstrom": 4.65, "film_atoms": 4, "film_atoms_near_the_least": 4, "near_means_within_angstrom": 0.35}, "Al–C": {"least_angstrom": 5.52, "mean_angstrom": 5.66, "film_atoms": 4, "film_atoms_near_the_least": 4, "near_means_within_angstrom": 0.35}, "Al–Al": {"least_angstrom": 2.63, "mean_angstrom": 2.66, "film_atoms": 4, "film_atoms_near_the_least": 4, "near_means_within_angstrom": 0.35}, "Co–Ti": {"least_angstrom": 4.4, "mean_angstrom": 4.49, "film_atoms": 4, "film_atoms_near_the_least": 4, "near_means_within_angstrom": 0.35}, "Co–C": {"least_angstrom": 5.56, "mean_angstrom": 5.6, "film_atoms": 4, "film_atoms_near_the_least": 4, "near_means_within_angstrom": 0.35}, "Co–Al": {"least_angstrom": 2.45, "mean_angstrom": 2.46, "film_atoms": 4, "film_atoms_near_the_least": 4, "near_means_within_angstrom": 0.35}}, "in_the_top_angstrom_of_a_cell_of_the_bare_face": "1 Al", "area_angstrom2": 40.6, "film_principal_strains": [-0.0389, -0.0583], "angle_as_laid_between_film_shortest_in_plane_bond_and_face_shortest_repeat_degrees": 25.3, "k_mesh": [5, 3, 1], "crystals": ["Ti₃AlC₂ is indexed in P63/mmc, with a = 3.064 Å, c = 18.600 Å, as DFT relaxed it. It started from the Materials Project's entry mp-3747, which PET-MAD relaxed first.", "CoAl is indexed in Pm-3m, with a = 2.818 Å, as DFT relaxed it. It started from the Materials Project's entry mp-284, which PET-MAD relaxed first."], "structure_relaxed_by_PET_MAD": {"cell_angstrom": [[-4.596, 2.653, 0.0], [-1.532, -7.96, 0.0], [0.0, 0.0, 35.537]], "elements": ["Ti", "Ti", "Ti", "Ti", "Ti", "C", "C", "C", "C", "C", "Ti", "Ti", "Ti", "Ti", "Ti", "C", "C", "C", "C", "C", "Ti", "Ti", "Ti", "Ti", "Ti", "Al", "Al", "Al", "Al", "Al", "Ti", "Ti", "Ti", "Ti", "Ti", "C", "C", "C", "C", "C", "Ti", "Ti", "Ti", "Ti", "Ti", "C", "C", "C", "C", "C", "Ti", "Ti", "Ti", "Ti", "Ti", "Al", "Al", "Al", "Al", "Al", "Al", "Al", "Al", "Al", "Co", "Co", "Co", "Co", "Al", "Al", "Al", "Al", "Co", "Co", "Co", "Co", "Al", "Al", "Al", "Al", "Co", "Co", "Co", "Co", "Al", "Al", "Al", "Al", "Co", "Co", "Co", "Co"], "positions_angstrom": [[-1.532, -6.191, 5.5], [-4.596, -0.884, 5.5], [-3.064, -3.538, 5.5], [-4.596, -6.191, 5.5], [-1.532, -0.884, 5.5], [-4.596, -4.422, 6.523], [-3.064, -1.769, 6.523], [-1.532, -4.422, 6.523], [-1.532, 0.884, 6.523], [-4.596, 0.884, 6.523], [-3.064, -5.307, 7.852], [-1.532, -2.654, 7.852], [-4.596, -2.654, 7.852], [-4.596, 2.653, 7.852], [-3.064, -0.0, 7.852], [-1.532, -6.192, 9.13], [-4.596, -0.885, 9.13], [-3.064, -3.538, 9.13], [-3.064, 1.769, 9.13], [-1.532, -0.885, 9.13], [-4.596, -4.423, 10.205], [-3.064, -1.769, 10.205], [-1.532, -4.423, 10.205], [-1.532, 0.884, 10.205], [-4.596, 0.884, 10.205], [-3.064, -5.307, 12.492], [-1.532, -2.653, 12.492], [-4.596, -2.653, 12.492], [0.0, 0.0, 12.492], [-3.064, 0.0, 12.492], [-4.591, -4.424, 14.783], [-3.058, -1.774, 14.786], [-1.529, -4.426, 14.781], [-1.53, 0.878, 14.783], [-4.593, 0.881, 14.78], [-1.528, -6.197, 15.856], [-4.594, -0.888, 15.857], [-3.057, -3.541, 15.859], [-3.06, 1.764, 15.856], [-1.528, -0.893, 15.859], [-3.054, -5.31, 17.153], [-1.513, -2.665, 17.168], [-4.598, -2.641, 17.169], [0.007, -0.01, 17.154], [-3.077, -0.006, 17.169], [-4.6, -4.422, 18.431], [-3.079, -1.762, 18.449], [-1.505, -4.433, 18.476], [-1.536, 0.884, 18.432], [-4.575, 0.864, 18.476], [-1.545, -6.229, 19.531], [-4.593, -0.885, 19.652], [-3.066, -3.541, 19.48], [-3.038, 1.799, 19.533], [-1.531, -0.884, 19.481], [-2.368, -4.902, 21.836], [-2.232, -2.256, 21.716], [-4.618, -3.377, 21.86], [-0.009, -0.817, 21.834], [-2.462, 0.363, 21.858], [-5.377, -4.855, 24.032], [-7.255, -8.206, 24.002], [-7.686, -3.548, 24.032], [-9.64, -6.829, 23.956], [-5.596, -2.562, 23.951], [-7.511, -5.903, 23.849], [-7.844, -1.175, 23.851], [-5.185, -7.156, 23.949], [-4.422, -3.205, 25.992], [-6.35, -6.523, 25.997], [-6.73, -1.874, 25.998], [-8.639, -5.202, 25.991], [-6.534, -4.199, 26.042], [-8.451, -7.516, 26.019], [-8.834, -2.875, 26.041], [-6.149, -8.846, 26.028], [-5.385, -4.865, 28.045], [-7.3, -8.182, 28.045], [-7.683, -3.538, 28.045], [-9.598, -6.855, 28.045], [-5.576, -2.543, 28.045], [-7.491, -5.86, 28.045], [-7.874, -1.217, 28.045], [-5.193, -7.187, 28.045], [-4.427, -3.207, 30.038], [-6.342, -6.524, 30.038], [-6.725, -1.88, 30.038], [-8.64, -5.197, 30.038], [-6.534, -4.202, 30.038], [-8.449, -7.519, 30.038], [-8.832, -2.875, 30.038], [-6.151, -8.845, 30.038]]}, "structure_relaxed_by_DFT": {"cell_angstrom": [[-4.596, 2.653, 0.0], [-1.532, -7.96, 0.0], [0.0, 0.0, 35.537]], "elements": ["Ti", "Ti", "Ti", "Ti", "Ti", "C", "C", "C", "C", "C", "Ti", "Ti", "Ti", "Ti", "Ti", "C", "C", "C", "C", "C", "Ti", "Ti", "Ti", "Ti", "Ti", "Al", "Al", "Al", "Al", "Al", "Ti", "Ti", "Ti", "Ti", "Ti", "C", "C", "C", "C", "C", "Ti", "Ti", "Ti", "Ti", "Ti", "C", "C", "C", "C", "C", "Ti", "Ti", "Ti", "Ti", "Ti", "Al", "Al", "Al", "Al", "Al", "Al", "Al", "Al", "Al", "Co", "Co", "Co", "Co", "Al", "Al", "Al", "Al", "Co", "Co", "Co", "Co", "Al", "Al", "Al", "Al", "Co", "Co", "Co", "Co", "Al", "Al", "Al", "Al", "Co", "Co", "Co", "Co"], "positions_angstrom": [[-1.532, -6.191, 5.5], [-4.596, -0.884, 5.5], [-3.064, -3.538, 5.5], [-4.596, -6.191, 5.5], [-1.532, -0.884, 5.5], [-4.596, -4.422, 6.523], [-3.064, -1.769, 6.523], [-1.532, -4.422, 6.523], [-1.532, 0.884, 6.523], [-4.596, 0.884, 6.523], [-3.064, -5.307, 7.852], [-1.532, -2.654, 7.852], [-4.596, -2.654, 7.852], [-4.596, 2.653, 7.852], [-3.064, -0.0, 7.852], [-1.532, -6.192, 9.13], [-4.596, -0.885, 9.13], [-3.064, -3.538, 9.13], [-3.064, 1.769, 9.13], [-1.532, -0.885, 9.13], [-4.596, -4.423, 10.205], [-3.064, -1.769, 10.205], [-1.532, -4.423, 10.205], [-1.532, 0.884, 10.205], [-4.596, 0.884, 10.205], [-3.064, -5.307, 12.492], [-1.532, -2.653, 12.492], [-4.596, -2.653, 12.492], [0.0, 0.0, 12.492], [-3.064, 0.0, 12.492], [-4.588, -4.426, 14.777], [-3.058, -1.774, 14.78], [-1.524, -4.428, 14.777], [-1.526, 0.877, 14.776], [-4.589, 0.878, 14.777], [-1.524, -6.198, 15.851], [-4.591, -0.889, 15.857], [-3.056, -3.541, 15.852], [-3.056, 1.763, 15.851], [-1.526, -0.892, 15.852], [-3.05, -5.314, 17.134], [-1.52, -2.664, 17.145], [-4.593, -2.655, 17.15], [0.01, -0.012, 17.134], [-3.064, -0.006, 17.15], [-4.593, -4.432, 18.414], [-3.076, -1.766, 18.428], [-1.506, -4.431, 18.447], [-1.525, 0.882, 18.414], [-4.578, 0.861, 18.446], [-1.532, -6.228, 19.504], [-4.59, -0.891, 19.596], [-3.065, -3.546, 19.461], [-3.036, 1.782, 19.504], [-1.529, -0.885, 19.46], [-2.413, -4.929, 21.801], [-2.186, -2.28, 21.67], [-4.611, -3.32, 21.833], [-0.005, -0.761, 21.8], [-2.498, 0.336, 21.831], [-5.379, -4.843, 24.014], [-7.261, -8.2, 23.998], [-7.695, -3.547, 24.012], [-9.643, -6.824, 23.922], [-5.605, -2.552, 23.934], [-7.509, -5.894, 23.848], [-7.851, -1.177, 23.85], [-5.197, -7.151, 23.932], [-4.429, -3.196, 25.974], [-6.352, -6.518, 25.983], [-6.732, -1.869, 25.983], [-8.646, -5.195, 25.973], [-6.541, -4.196, 26.022], [-8.458, -7.51, 25.993], [-8.837, -2.866, 26.022], [-6.152, -8.841, 26.018], [-5.39, -4.859, 28.04], [-7.305, -8.176, 28.04], [-7.688, -3.532, 28.04], [-9.603, -6.849, 28.04], [-5.581, -2.537, 28.04], [-7.496, -5.854, 28.04], [-7.879, -1.21, 28.04], [-5.198, -7.181, 28.04], [-4.432, -3.2, 30.033], [-6.347, -6.517, 30.033], [-6.73, -1.874, 30.033], [-8.645, -5.191, 30.033], [-6.539, -4.196, 30.033], [-8.454, -7.512, 30.033], [-8.837, -2.869, 30.033], [-6.156, -8.839, 30.033]]}, "run_times": ["search of a film's placings with PET-MAD (92 atoms): 62 s on 16 vCPUs (AMD EPYC).", "r²SCAN+rVV10 relaxation of a slab, 5 runs (32 to 92 atoms): 64 to 371 s each on 16 vCPUs (AMD EPYC, Intel Xeon)."]}